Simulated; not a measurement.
{"material": "amorphous SiO₂/largely crystalline HfO₂ with an oxide layer of 50% Al and 50% Ga", "family": "dipole layers between amorphous silica and largely crystalline hafnia", "design": {"dopant": "Ga", "codopant": "Al", "share": 50}, "added_cations_1e14_per_cm2": {"Al": 3.63, "Ga": 3.63}, "method": "Learned potentials made this structure. NEP89 quenched the two films, and PET-MAD relaxed them, and then, with every mass set to 25 u, melted the middle of the stack at 5000 K, held it at 3200 K for 4.5 ps, cooled it to 1400 K in 9 ps and then to 100 K, and relaxed it. r²SCAN at 500 eV (PAW, Γ point, dipole correction) then relaxed it for up to 12 steps, towards 0.12 eV/Å. Atoms tagged 0 stayed where the potentials put them, and those tagged 2 moved as one body. The undoped stacks' and crystalline oxides' values were calculated beforehand in the DFT code, with the same PAW files. A threshold shift is the vacuum step of a blank, which is the same stack with a layer of HfO₂, less this stack's.", "check_against_measurements": "This method missed its check: for six elements, differences between mean shifts were 0.32 V off, where 0.25 was allowed and predicting no change gives 0.44. That supports a large change's direction, and not its size. The other quantities are unchecked. Measured with Al alone, in other stacks: +40 mV for each 10¹⁴/cm² (Suarez-Segovia et al., IEEE Electron Device Letters), and +0.12 V for 0.56 nm of its oxide (Zheng et al., IEEE Transactions on Electron Devices, 2022). No measured shift was compared for Ga.", "limits": "There is no silicon channel, gate metal or fixed charge, and the layer was put at the interface by hand. The potentials have no explicit long-range electrostatics. PET-MAD's energies favour large dipoles more than r²SCAN's do, so it probably exaggerates differences between layers. The slab's free faces can set its gap. The melt's height is fixed by an assumed volume for each oxide, which the added thickness mostly repeats.", "note": "This is one small glass. Its step scatters from glass to glass by 0.6 to 1.2 V, depending on the layer, so only the mean of many is a prediction. A state's shares are as the DFT code divides it among the atoms, and another division would give other shares.", "zero_of_the_shifts": "The blank only adds HfO₂ to HfO₂, which should shift nothing, yet its vacuum step lies 0.26 ± 0.05 V from that of the stack with no layer, for an unknown cause. So the zero of these shifts is unsure by about that much, and those from the blank were mostly more negative than the measured ones.", "threshold_shift_of_all_cells_V": {"mean": 0.173, "standard_error": 0.076, "cells": 128, "mean_from_the_stack_with_no_layer": 0.437}, "r2SCAN": {"vacuum_step_hafnia_less_silica_eV": -1.973, "slab_gap_eV": 3.763, "highest_filled_state_shares": {"O": 0.94, "Si": 0.0, "Hf": 0.0, "Ga": 0.05, "Al": 0.0}, "lowest_empty_state_shares": {"O": 0.4, "Si": 0.0, "Hf": 0.6, "Ga": 0.0, "Al": 0.0}, "threshold_shift_V": 0.27, "largest_force_left_eV_per_angstrom": 0.103, "dopants": {"Al": {"effective_coordination_number": 3.71, "oxygen_bond_angstrom": 1.756, "share_of_its_oxygens_on_Si": 0.5, "share_of_its_oxygens_on_Hf": 0.29}, "Ga": {"effective_coordination_number": 4.03, "oxygen_bond_angstrom": 1.879, "share_of_its_oxygens_on_Si": 0.23, "share_of_its_oxygens_on_Hf": 0.54}}, "Si_O_Si_bridges": 42, "oxygens_on_one_Si": 12, "O_O_bonds": 0}, "structure_from_the_learned_potentials": {"cell_angstrom": [10.5, 10.5, 29.0], "elements": "O O O O O Si Si Si Si O Si Si O O O O O O O O Si Si O O Si Si O O O O Si O O Si Si O O Si O O Si Si Si Si O Si O O O O O O Si Si O O O Si O O O O O Si O O O O O Si O O Hf O Hf Hf Hf Hf O O O O O O O O O O O Hf O O O O O O O O O O O O O O Hf Hf Hf O O O O O Hf Hf Hf O O O O O Hf Hf Hf Hf Hf Hf O Hf O Hf Hf O O O O O Hf Hf O O Hf O O O O Ga O Ga O O O O O O O Al O Ga Al Ga Al O O Al", "tags": "01101001111001001110010101100011110000111111101110000111000000000011100122111121112121122122212112121221121221212121121212212222112211112122211211111111111111111111", "positions_angstrom": [[1.5, 6.109, 8.809], [4.05, 6.697, 19.798], [1.062, 10.222, 11.481], [9.453, 1.032, 5.482], [2.314, 7.883, 12.043], [4.208, 8.184, 6.488], [9.647, 2.476, 6.277], [9.316, 6.027, 11.521], [2.022, 9.024, 10.947], [3.529, 9.586, 10.635], [7.559, 4.28, 9.796], [3.072, 6.487, 8.676], [7.533, 4.379, 8.179], [9.931, 5.458, 12.889], [8.498, 3.562, 5.864], [2.8, 2.696, 7.802], [2.056, 1.606, 9.97], [10.308, 2.145, 11.424], [5.358, 7.167, 12.061], [9.347, 2.106, 7.84], [7.524, 4.675, 6.592], [8.789, 1.719, 11.029], [7.769, 8.031, 7.921], [2.184, 1.817, 12.554], [6.704, 9.218, 7.951], [0.416, 7.271, 9.134], [7.962, 6.879, 11.791], [3.265, 4.152, 5.717], [8.193, 6.123, 6.208], [9.105, 8.671, 5.681], [1.257, 1.336, 11.355], [4.603, 3.82, 13.761], [9.06, 0.501, 9.983], [6.649, 0.291, 12.487], [9.963, 10.041, 5.994], [0.976, 9.902, 5.474], [5.645, 8.907, 6.766], [2.952, 1.328, 8.666], [5.608, 0.545, 11.286], [4.599, 1.789, 18.581], [6.883, 7.646, 12.661], [4.989, 5.951, 10.915], [0.209, 10.057, 18.642], [3.498, 4.795, 13.174], [10.18, 6.99, 10.539], [2.338, 2.895, 6.245], [6.033, 0.73, 13.944], [4.019, 6.776, 9.953], [8.882, 4.89, 10.456], [3.351, 7.867, 7.841], [0.69, 3.065, 6.113], [9.98, 10.101, 7.616], [4.397, 5.188, 6.355], [4.89, 10.226, 10.084], [5.904, 9.168, 9.388], [6.964, 7.263, 14.188], [5.934, 4.643, 6.152], [2.359, 10.478, 6.09], [3.961, 5.355, 7.924], [3.424, 9.337, 5.668], [2.252, 0.192, 7.722], [2.692, 1.472, 5.495], [4.458, 0.77, 8.93], [8.807, 7.499, 6.814], [10.143, 7.243, 7.677], [4.354, 6.725, 5.741], [1.329, 8.552, 9.542], [7.724, 2.733, 10.299], [6.24, 5.121, 10.327], [9.003, 0.622, 8.398], [7.481, 0.161, 7.968], [3.963, 4.992, 11.653], [4.015, 4.954, 23.097], [5.165, 3.203, 23.522], [8.225, 8.171, 19.466], [5.898, 3.267, 18.069], [7.614, 7.956, 15.915], [7.174, 1.099, 15.749], [10.415, 3.213, 23.526], [3.67, 10.193, 19.431], [7.132, 4.947, 17.983], [1.035, 4.826, 18.066], [2.723, 3.211, 23.472], [9.355, 7.294, 16.354], [5.485, 4.954, 21.708], [9.42, 6.592, 18.992], [4.628, 8.422, 18.142], [5.484, 8.456, 21.705], [10.411, 10.212, 23.52], [5.402, 10.297, 18.382], [7.97, 10.21, 23.471], [8.012, 8.46, 21.514], [5.486, 1.457, 21.703], [7.066, 8.205, 17.875], [2.72, 10.208, 23.468], [4.488, 4.635, 18.504], [2.649, 6.822, 17.376], [2.764, 1.463, 21.513], [0.768, 3.084, 15.087], [2.762, 8.461, 21.508], [8.743, 2.189, 15.686], [5.162, 10.206, 23.518], [5.16, 6.704, 23.52], [10.018, 0.757, 17.789], [5.532, 6.564, 18.366], [1.35, 10.212, 21.995], [2.682, 1.568, 19.199], [8.013, 4.958, 21.516], [10.411, 6.709, 23.522], [5.42, 6.494, 16.377], [7.968, 6.713, 23.471], [6.928, 3.104, 19.865], [6.604, 3.207, 21.996], [8.41, 1.412, 19.399], [1.354, 3.213, 21.997], [1.29, 0.055, 19.748], [6.917, 6.649, 19.948], [8.015, 1.462, 21.515], [3.55, 1.484, 14.994], [7.972, 3.21, 23.472], [2.654, 5.137, 19.387], [4.013, 8.456, 23.094], [9.263, 8.459, 23.099], [8.438, 4.814, 19.463], [6.6, 6.706, 21.996], [9.266, 4.959, 23.1], [2.719, 6.711, 23.464], [4.018, 1.456, 23.096], [1.515, 6.769, 19.854], [0.491, 6.681, 17.324], [6.601, 10.208, 21.996], [0.234, 8.461, 21.709], [1.991, 3.281, 19.956], [9.409, 3.11, 19.292], [0.793, 0.347, 15.053], [0.846, 5.634, 15.613], [9.267, 1.462, 23.1], [2.918, 8.274, 19.23], [0.236, 1.465, 21.709], [2.764, 4.956, 21.511], [1.348, 6.71, 21.992], [6.821, 10.146, 19.856], [9.362, 9.858, 19.561], [0.234, 4.96, 21.707], [3.325, 4.25, 16.077], [1.599, 3.774, 16.641], [8.014, 9.813, 15.595], [3.692, 6.117, 15.944], [5.392, 10.425, 16.36], [4.094, 9.126, 14.011], [7.009, 9.228, 12.45], [8.003, 1.163, 12.331], [5.843, 2.78, 16.103], [7.129, 1.34, 17.864], [3.606, 6.289, 14.038], [0.541, 4.796, 14.089], [0.906, 8.738, 18.018], [1.822, 1.579, 14.272], [4.558, 0.033, 14.811], [10.326, 1.443, 16.056], [4.356, 3.043, 15.245], [1.964, 4.466, 13.205], [1.884, 2.102, 17.471], [3.708, 7.788, 13.06]]}, "structure_after_r2SCAN": {"cell_angstrom": [10.5, 10.5, 29.0], "elements": "O O O O O Si Si Si Si O Si Si O O O O O O O O Si Si O O Si Si O O O O Si O O Si Si O O Si O O Si Si Si Si O Si O O O O O O Si Si O O O Si O O O O O Si O O O O O Si O O Hf O Hf Hf Hf Hf O O O O O O O O O O O Hf O O O O O O O O O O O O O O Hf Hf Hf O O O O O Hf Hf Hf O O O O O Hf Hf Hf Hf Hf Hf O Hf O Hf Hf O O O O O Hf Hf O O Hf O O O O Ga O Ga O O O O O O O Al O Ga Al Ga Al O O Al", "tags": "01101001111001001110010101100011110000111111101110000111000000000011100122111121112121122122212112121221121221212121121212212222112211112122211211111111111111111111", "positions_angstrom": [[1.5, 6.109, 8.809], [3.825, 6.403, 19.892], [1.023, 10.196, 11.467], [9.453, 1.032, 5.482], [2.276, 7.869, 12.052], [4.208, 8.184, 6.488], [9.647, 2.476, 6.277], [9.293, 6.001, 11.517], [1.997, 9.006, 10.945], [3.499, 9.561, 10.614], [7.532, 4.254, 9.793], [3.072, 6.487, 8.676], [7.533, 4.379, 8.179], [9.909, 5.403, 12.872], [8.498, 3.562, 5.864], [2.8, 2.696, 7.802], [2.049, 1.593, 9.98], [10.256, 2.108, 11.424], [5.33, 7.138, 12.067], [9.347, 2.106, 7.84], [7.524, 4.675, 6.592], [8.732, 1.68, 11.04], [7.769, 8.031, 7.921], [2.095, 1.76, 12.589], [6.704, 9.218, 7.951], [0.404, 7.256, 9.133], [7.951, 6.864, 11.821], [3.265, 4.152, 5.717], [8.193, 6.123, 6.208], [9.105, 8.671, 5.681], [1.213, 1.31, 11.343], [4.58, 3.787, 13.837], [9.028, 0.479, 9.984], [6.6, 0.225, 12.558], [9.963, 10.041, 5.994], [0.976, 9.902, 5.474], [5.645, 8.907, 6.766], [2.952, 1.328, 8.666], [5.559, 0.457, 11.35], [4.242, 1.593, 18.677], [6.848, 7.576, 12.708], [4.968, 5.917, 10.926], [-0.1, 9.748, 18.856], [3.486, 4.759, 13.215], [10.153, 6.962, 10.529], [2.338, 2.895, 6.245], [5.988, 0.648, 14.034], [3.987, 6.742, 9.979], [8.844, 4.866, 10.46], [3.351, 7.867, 7.841], [0.69, 3.065, 6.113], [9.98, 10.101, 7.616], [4.397, 5.188, 6.355], [4.867, 10.204, 10.084], [5.897, 9.162, 9.387], [6.861, 7.084, 14.207], [5.934, 4.643, 6.152], [2.359, 10.478, 6.09], [3.961, 5.355, 7.924], [3.424, 9.337, 5.668], [2.252, 0.192, 7.722], [2.692, 1.472, 5.495], [4.458, 0.77, 8.93], [8.807, 7.499, 6.814], [10.143, 7.243, 7.677], [4.354, 6.725, 5.741], [1.308, 8.538, 9.542], [7.678, 2.708, 10.309], [6.211, 5.088, 10.327], [9.003, 0.622, 8.398], [7.481, 0.161, 7.968], [3.978, 4.954, 11.703], [3.768, 4.662, 23.231], [4.918, 2.911, 23.656], [8.065, 7.784, 19.602], [5.637, 2.995, 18.178], [7.339, 7.639, 16.035], [7.085, 0.883, 15.894], [10.168, 2.92, 23.66], [3.276, 9.955, 19.326], [6.883, 4.659, 18.11], [0.944, 4.623, 18.093], [2.476, 2.918, 23.607], [9.096, 6.974, 16.494], [5.239, 4.662, 21.842], [9.219, 6.21, 19.144], [4.51, 8.171, 18.38], [5.238, 8.164, 21.84], [10.165, 9.919, 23.655], [5.119, 10.102, 18.466], [7.723, 9.918, 23.605], [7.765, 8.167, 21.648], [5.239, 1.165, 21.837], [6.924, 7.866, 18.042], [2.474, 9.915, 23.602], [4.243, 4.39, 18.573], [2.448, 6.79, 17.367], [2.518, 1.17, 21.648], [0.661, 2.998, 14.981], [2.516, 8.169, 21.643], [8.724, 1.854, 15.908], [4.916, 9.914, 23.652], [4.913, 6.412, 23.655], [9.732, 0.399, 17.952], [5.349, 6.292, 18.502], [1.104, 9.92, 22.13], [2.31, 1.315, 19.201], [7.767, 4.666, 21.65], [10.164, 6.416, 23.656], [5.287, 6.382, 16.482], [7.722, 6.42, 23.606], [6.658, 2.822, 19.993], [6.357, 2.914, 22.13], [8.114, 1.085, 19.547], [1.107, 2.92, 22.132], [0.973, -0.168, 19.909], [6.695, 6.338, 20.093], [7.768, 1.17, 21.649], [3.426, 1.416, 15.001], [7.726, 2.918, 23.607], [2.445, 4.832, 19.534], [3.766, 8.163, 23.228], [9.016, 8.167, 23.233], [8.179, 4.472, 19.6], [6.353, 6.414, 22.131], [9.02, 4.666, 23.234], [2.472, 6.419, 23.598], [3.772, 1.164, 23.231], [1.316, 6.467, 19.97], [0.283, 6.452, 17.392], [6.355, 9.915, 22.13], [-0.012, 8.169, 21.843], [1.717, 2.988, 20.062], [9.146, 2.783, 19.423], [0.741, 0.203, 15.156], [0.712, 5.468, 15.65], [9.02, 1.169, 23.234], [2.7, 7.973, 19.287], [-0.01, 1.173, 21.844], [2.517, 4.664, 21.646], [1.102, 6.418, 22.127], [6.506, 9.979, 19.983], [9.064, 9.551, 19.777], [-0.012, 4.668, 21.841], [3.204, 4.142, 16.108], [1.434, 3.69, 16.555], [7.715, 9.52, 15.804], [3.542, 6.033, 15.992], [5.147, 10.269, 16.458], [4.055, 9.075, 14.005], [6.983, 9.165, 12.576], [7.943, 1.108, 12.34], [5.695, 2.59, 16.205], [6.853, 1.104, 17.987], [3.574, 6.25, 14.082], [0.486, 4.682, 14.058], [0.59, 8.435, 18.233], [1.656, 1.471, 14.285], [4.449, -0.03, 14.854], [10.365, 1.21, 16.352], [4.264, 2.948, 15.271], [1.954, 4.444, 13.22], [1.439, 1.928, 17.447], [3.664, 7.737, 13.067]]}, "run_times": ["melt and quench of 2 cells with the learned potential PET-MAD, 64 runs (164 atoms): 2,013 to 5,082 s each on 4 vCPUs (AMD EPYC, Intel Xeon).", "r²SCAN relaxation, 128 runs (164 atoms): 107 to 628 s each on 16 vCPUs (AMD EPYC, Intel Xeon).", "HSE06 single point, 4 runs (164 atoms): 346 to 918 s each on 16 vCPUs (AMD EPYC, Intel Xeon)."]}